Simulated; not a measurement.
{"formula": "VMo5B4", "space_group": "P4/m", "property": "orbital make-up of the electronic states", "method": {"name": "r²SCAN, with Löwdin's projections of the states", "program": "our DFT code", "known_error": "In our tests on 61 crystals, our DFT code and VASP agreed within 0.05 eV on a centre and 1 point on a share nine times in ten, but another choice of orbitals often changes a share by 10 to 60% of itself, and typically moves a centre by 0.1 eV, or by 0.3 for an early metal's d and 0.7 for a metal's p."}, "notes": ["Our DFT code projects the states on free atoms' orbitals, made orthogonal by Löwdin's method, and our own script averages over energy, so counts and shares are approximate.", "A shell's centre is the mean energy of the middle 80% of its filled states, over all its element's atoms, and its marks are the means around their 10% and 90% points. Its count includes its share of the bonds, so a formally empty shell has one too.", "Energies are from the Fermi level, and states are counted down to −17 eV. A shell may have gaps between its marks, so its centre is a mean and needn't be a level. Weight in a distant band can pull a mark far out, and the centre too.", "Densities of states are of both spins, and are converged to about 5%, except beside narrow peaks and in dips. Those at the Fermi level are averaged over about 0.1 eV, so beside a steep edge they take in its tail.", "The rest of the states lies in shells that aren't named, such as most elements' outer s, or in no orbital, as between the atoms. Most metals' empty p shells aren't projected on, so their neighbours' counts and shares take in part of that weight."], "values": {"filled_shells": {"V 3d": {"electrons_per_atom": 3.8, "centre_eV": -2.44, "lower_mark_eV": -5.2, "upper_mark_eV": -0.4}, "Mo 4d": {"electrons_per_atom": 5.1, "centre_eV": -3.65, "lower_mark_eV": -7.0, "upper_mark_eV": -1.0}, "B 2p": {"electrons_per_atom": 2.5, "centre_eV": -4.66, "lower_mark_eV": -7.9, "upper_mark_eV": -2.4}}, "states_at_the_fermi_level_per_eV_per_atom": 0.44, "mean_states_per_eV_per_atom_in_ranges_from_the_fermi_level": {"−1.5 to 0 eV": 0.35, "−0.3 to 0 eV": 0.45, "0 to 0.3 eV": 0.5, "0 to 1.5 eV": 0.61}, "shares_at_the_fermi_level_percent": {"Mo 4d": 69, "V 3d": 21, "B 2p": 8, "the rest": 3}, "states_at_the_fermi_level_per_eV_per_atom_of_its_element": {"V 3d": 0.91, "Mo 4d": 0.61, "B 2p": 0.084}}, "structure": {"cell": {"a": 5.945, "c": 3.133}, "sites": [["V", "1a", 0, 0, 0], ["Mo", "1c", 0.5, 0.5, 0], ["Mo", "4k", 0.1717, 0.3199, 0.5], ["B", "4j", 0.112, 0.6138, 0]], "relaxed_in": "r²SCAN", "starting_structure": "a calculated one, made by putting other elements into a structure from the Materials Project or the Crystallography Open Database and relaxing it with the learned potential PET-OMat"}, "ground_state": {"method": "r²SCAN", "program": "our DFT code", "energy_above_hull_meV_per_atom": 13, "magnetic_order": "none"}, "notes_on_the_results": {"notes": ["Within 1.5 eV of the Fermi level the density of states, per eV and atom and averaged over about 0.1 eV, is highest (0.83) at the upper end of that range. Within 1.5 eV of the Fermi level it is lowest (0.25) at −0.85 eV."]}, "run_times": {"this_property": ["Our DFT code, r²SCAN single point with density of states (10 atoms, 396 k-points, 2,541-point k-mesh for the density of states): 18 s on 16 vCPUs (AMD EPYC)."]}}